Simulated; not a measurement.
{"formula": "LaScSb", "space_group": "I4/mmm", "property": "surface energy and work function", "of": {"face": "(1 0 1)", "terminations": ["half a plane of La, with Sc at 0.77 Å beneath it as cut", "half a plane of La, with Sb at 0.87 Å beneath it as cut"]}, "method": {"name": "r²SCAN+rVV10 on a slab", "program": "dft", "known_error": "In our r²SCAN tests on four faces of Fe and Ni, work functions were 0.25 to 1.0 eV too low, and Fe's mean surface energy matched measurement; other magnets' are untested."}, "notes": ["The slab was started in the crystal's magnetic order, and no other was tried at the face.", "The surface stress is rough: in our test on one face of a metal, it went from 0.8 to 1.9 N/m with the mesh and the thickness.", "The moments are sizes, for each element's outermost atoms, however deep those lie. Each is within a sphere whose radius is about 0.4 of its atom's shortest bond, so a change in that bond at the face changes the value by that alone.", "The cut leaves half of one plane on each side, and a face that ends in a whole plane can have very different values.", "The slab's two sides differ, so its energy and stress are their means, and any pair of numbers is in the order of the terminations.", "The slab is bare and stoichiometric. A learned potential (PET-OMat) chose its cut and starting positions, from which r²SCAN+rVV10 relaxed it, with its middle held. A reconstruction may have been missed, and no other thickness was tried.", "The values leave out spin–orbit coupling.", "The remaining notes are on the crystal's structure and ground state.", "r²SCAN+rVV10 can give a metal moments that are too large, or that the real one lacks, and can choose the wrong order."], "caution": "The crystal's structure or ground state is in some doubt; see the notes after the results.", "values": {"mean_surface_energy_J_per_m2": 1.24, "work_function_eV": [3.02, 3.24], "mean_tensile_surface_stress_averaged_over_directions_N_per_m": 1.3, "outer_atoms_move_out_from_slab_middle_A": [{"La": -0.1}, {"La": -0.29}], "moment_within_spheres_of_topmost_atoms_μB": [{"La": 0.0, "Sc": 0.64}, {"La": 0.24, "Sc": 0.13}], "their_moment_within_spheres_in_the_crystal_μB": [{"La": 0.33, "Sc": 0.66}, {"La": 0.33, "Sc": 0.66}]}, "structure": {"cell": {"a": 4.483, "c": 17.101}, "sites": [["La", "4e", 0, 0, 0.1767], ["Sc", "4c", 0, 0.5, 0], ["Sb", "4e", 0, 0, 0.3778]], "relaxed_in": "r²SCAN+rVV10", "starting_structure": "a calculated one from the Materials Project", "slab": {"atoms": 36, "thickness_A": 13.0, "surface_cell": {"a": 4.48, "b": 17.68, "gamma": 90.0}}}, "ground_state": {"method": "r²SCAN+rVV10", "program": "dft", "energy_above_hull_meV_per_atom": 0, "magnetic_order": "ferromagnetic"}, "notes_on_the_results": {"notes": ["The cut breaks 11.4 La–Sb (3.30 to 3.44 Å), 7.6 La–Sc (3.76 Å), 5.0 La–La (4.04 Å), 5.0 Sc–Sb (3.06 Å) and 5.0 Sc–Sc (3.17 Å) bonds per nm², for the two new faces together.", "Another cut of this face gives 1.2 J/m², as the mean of its two sides.", "Another cut of this face gives 1.27 J/m².", "The remaining notes are on the crystal's structure and ground state.", "Learned potentials relaxed some other structures of this formula and put them higher, and DFT didn't calculate them, so one may still be lower.", "Spin–orbit coupling takes the ground state's density of states at the Fermi level from 0.70 to 1.00 per eV per atom. So large a change may come from a sharp peak, and is then unreliable."]}, "run_times": {"this_property": ["The learned potential PET-OMat, first guess at the structure, which DFT may not use (6 atoms): 9 s on 4 vCPUs (Intel Xeon).", "The learned potential PET-OMat, screening and relaxations of candidate slabs, 3 runs (at most 96 atoms): from 29 s (1 face) to 2.7 min (12 faces) on 16 vCPUs, summing to 3.9 min.", "r²SCAN+rVV10 relaxation in a fixed cell, 6 runs (spin-polarised, cell with vacuum): from 42 s (12 atoms, 81 k-points, 5 steps) to 14 min (36 atoms, 18 k-points, 8 steps) on 16 vCPUs (AMD EPYC), summing to 42 min.", "r²SCAN+rVV10 single point, 9 runs (spin-polarised): from 29 s (12 atoms, 169 k-points, cell with vacuum) to 5.5 min (18 atoms, 78 k-points, cell with vacuum) on 16 vCPUs (AMD EPYC), summing to 21 min.", "r²SCAN+rVV10 single point, 2 runs (spin-polarised, cell with vacuum): 7.0 min (36 atoms, 52 k-points) and 9.2 min (18 atoms, 65 k-points) on 16 vCPUs (AMD EPYC).", "Together these used 22 vCPU-hours.", "These runs were for 6 cuts of its faces together."]}}